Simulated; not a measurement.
{"formula": "C7H4EuO5P", "space_group": "Pna2_1", "property": "Bader charges", "method": {"name": "r²SCAN+rVV10, with Bader's analysis of the density", "program": "our DFT code", "known_error": "In our tests on over 100 crystals, our DFT code's and VASP's mean charges of an element differed by 0.01 e in the median, and by about 0.3 e at most, in perchlorates, where our DFT code's match a calculation with all the electrons."}, "notes": ["Sites are numbered by element in the order of the structure's list, and are given only where an element's atoms differ by 0.05 e or more.", "A Bader charge is not an oxidation state: in a salt it's usually smaller, and in an alloy it also counts how the atoms share the space.", "Our own script averages the atoms' charges, and gives any maximum of the density on a bond between two like atoms of a non-metal or metalloid to those atoms.", "The remaining notes are on the crystal's structure and ground state.", "r²SCAN puts Eu's filled 4f levels too high, which narrows the gap of a compound of divalent Eu or closes it, and its volume can be 5% too small. It also binds trivalent Eu too weakly, by about 0.6 eV for each Eu atom beyond its usual error, in our test against measurement.", "Beside the open 4f shell of trivalent Ce, Eu or Yb, the gap in r²SCAN+rVV10 usually opens at the 4f levels, and was 4 to 8 times too narrow in our tests on five oxides.", "r²SCAN+rVV10 can choose the wrong magnetic order, or give one to a crystal that really has none."], "caution": "The crystal's structure or ground state is in some doubt; see the notes after the results.", "structure": {"cell": {"a": 20.193, "b": 5.594, "c": 7.064}, "sites": [["Eu", "4a", 0.0263, 0.141, -0.0171], ["H", "4a", 0.1483, 0.8923, 0.3987], ["H", "4a", 0.1822, 0.6176, 0.5632], ["H", "4a", 0.1964, 0.0455, 0.0535], ["H", "4a", 0.2307, 0.3191, 0.9041], ["C", "4a", 0.133, 0.6368, 0.9793], ["C", "4a", 0.1573, 0.2606, 0.4815], ["C", "4a", 0.1822, 0.0341, 0.4384], ["C", "4a", 0.2013, 0.4442, 0.524], ["C", "4a", 0.2062, 0.677, 0.9812], ["C", "4a", 0.2309, 0.9036, 0.0206], ["C", "4a", 0.2502, 0.4922, 0.9412], ["P", "4a", 0.0692, 0.3024, 0.4832], ["O", "4a", 0.0414, 0.1598, 0.6525], ["O", "4a", 0.042, 0.1679, 0.3095], ["O", "4a", 0.0537, 0.5671, 0.4877], ["O", "4a", 0.1115, 0.4251, 0.9692], ["O", "4a", 0.0968, 0.8197, 0.9884]], "relaxed_in": "r²SCAN+rVV10", "starting_structure": "a measured one from the Crystallography Open Database"}, "values": {"mean_charges_e": {"Eu": 2.26, "H": 0.08, "C": 0.13, "P": 3.7, "O": -1.43}, "charges_of_unlike_sites_e": {"C1": 1.73, "C2": -0.69, "C3": -0.03, "C4": -0.02, "C5": -0.03, "C6": -0.03, "C7": -0.02, "O1": -1.53, "O2": -1.53, "O3": -1.53, "O4": -1.28, "O5": -1.29}, "mean_basin_volumes_Å3": {"Eu": 15.3, "H": 5.5, "C": 10.3, "P": 3.4, "O": 17.2}}, "ground_state": {"method": "r²SCAN+rVV10", "program": "our DFT code", "energy_above_hull_meV_per_atom": 197, "magnetic_order": "ferromagnetic", "kind_of_order_is_decided_in_this_method": false}, "notes_on_the_results": {"notes": ["The remaining notes are on the crystal's structure and ground state.", "The crystal's relaxation moved far from the starting structure.", "Its Eu has a moment of about 6 μB, which marks it as trivalent, or nearly so. The real trivalent ion has no moment in its ground state, since its orbital moment, which is left out here, cancels its spin. r²SCAN+rVV10 also puts its one empty majority-spin 4f level at or just above the Fermi level, which closes any real gap or makes it far too narrow.", "The magnetic order is undecided, since the lowest states are too close to rank with confidence."]}, "run_times": {"this_property": ["Our DFT code, r²SCAN+rVV10 single point with Bader charges (72 atoms, 48 k-points, spin-polarised): 7.8 min on 16 vCPUs (AMD EPYC)."]}}